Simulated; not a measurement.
{"formula": "TbCu4In", "space_group": "F-43m", "property": "surface energy and work function", "of": {"face": "(1 0 0)", "terminations": ["Tb, with 2 Cu at 0.89 Å beneath it as cut", "2 Cu, with In at 0.90 Å beneath it as cut"]}, "method": {"name": "r²SCAN on a slab", "program": "our DFT code", "known_error": "In our r²SCAN tests, work functions were 0.2 eV too low on average and up to 0.7 (37 faces of 16 crystals), and five elements' mean surface energies within 21% of measurement; compounds' are untested."}, "notes": ["The surface stress is rough: in our test on one face of a metal, it went from 0.8 to 1.9 N/m with the mesh and the thickness.", "The cut breaks 23.3 Tb–Cu (2.98 Å), 15.5 Cu–Cu (2.53 Å), 15.5 Cu–In (2.98 Å) and 7.8 Tb–In (3.11 Å) bonds per nm², for the two new faces together.", "The slab's two sides differ, so its energy and stress are their means, and any pair of numbers is in the order of the terminations.", "The slab is bare and stoichiometric. A learned potential (PET-OMat) chose its cut and starting positions, from which r²SCAN relaxed it, with its middle held. A reconstruction may have been missed, and no other thickness was tried.", "The remaining notes are on the crystal's structure and ground state.", "Tb is calculated as trivalent, with its 4f electrons held in the core, so their moment and levels are left out. Its PAW file is pslibrary's, regenerated with an added f projector that was set by agreement with VASP."], "values": {"mean_surface_energy_J_per_m2": 1.62, "work_function_eV": [2.92, 4.15], "mean_tensile_surface_stress_averaged_over_directions_N_per_m": 2.4, "outer_atoms_move_out_from_slab_middle_A": [{"Tb": -0.04}, {"Cu": -0.17}]}, "structure": {"cell": {"a": 7.178}, "sites": [["Tb", "4a", 0, 0, 0], ["Cu", "16e", 0.6245, 0.6245, 0.6245], ["In", "4c", 0.25, 0.25, 0.25]], "relaxed_in": "r²SCAN", "starting_structure": "a calculated one from the Materials Project", "slab": {"atoms": 24, "thickness_A": 14.4, "surface_cell": {"a": 5.08, "b": 5.08, "gamma": 90.0}}}, "ground_state": {"method": "r²SCAN", "program": "our DFT code", "energy_above_hull_meV_per_atom": 0, "magnetic_order_without_4f_moments": "none"}, "notes_on_the_results": {"notes": ["Another cut of this face gives 1.57 J/m²."]}, "run_times": {"this_property": ["The learned potential PET-OMat, first guess at the structure, which DFT may not use (6 atoms): 9 s on 4 vCPUs (AMD EPYC).", "The learned potential PET-OMat, screening and relaxations of candidate slabs, 4 runs (at most 112 atoms): from 45 s (1 face) to 2.5 min (7 faces) on 16 vCPUs (AMD EPYC), summing to 4.9 min.", "Our DFT code, r²SCAN relaxation in a fixed cell, 6 runs (cell with vacuum): from 25 s (24 atoms, 64 k-points, 4 steps) to 74 s (30 atoms, 48 k-points, 5 steps) on 16 vCPUs (AMD EPYC), summing to 5.2 min.", "Our DFT code, r²SCAN single point, 7 runs: from 32 s (24 atoms, 121 k-points, cell with vacuum) to 85 s (30 atoms, 88 k-points, cell with vacuum) on 16 vCPUs (AMD EPYC), summing to 6.5 min.", "Our DFT code, r²SCAN single point, 3 runs (6 atoms): from 65 s (1,936 k-points) to 2.2 min (2,288 k-points) on 4 vCPUs (AMD EPYC), summing to 4.5 min.", "Together these used 4.7 vCPU-hours.", "These runs were for 6 cuts of its faces together."]}}